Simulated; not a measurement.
{"formula": "CsRbGeOSe2", "space_group": "P-1", "property": "refractive index and optical absorption", "method": {"name": "r²SCAN+rVV10 by independent particles, moved to HSE06's gap, without excitons, local fields, phonons or spin–orbit coupling", "program": "dft", "known_error": "In our tests on 54 crystals with direct gaps over 1.2 eV, it missed the refractive index measured below the gap by 3% on average, while Abbe numbers were about a quarter too high, and absorption near the edge was often only half the measured."}, "notes": ["The onsets share the error of HSE06's gap. In our tests on 150 semiconductors to which it gave 1 to 4 eV, HSE06 missed the measured gap by 0.3 eV on average, and was up to about 1 eV too narrow in ionic ones.", "The remaining notes are on the crystal's structure and ground state.", "The gap in r²SCAN+rVV10 is typically 20 to 30% too narrow, by our tests."], "caution": "The crystal's structure or ground state is in some doubt; see the notes after the results.", "structure": {"cell": {"a": 7.309, "b": 7.435, "c": 7.407, "alpha": 83.69, "beta": 79.45, "gamma": 74.28}, "sites": [["Cs", "2i", 0.1202, 0.1986, 0.1783], ["Rb", "2i", 0.3466, 0.6125, 0.3193], ["Ge", "2i", 0.3684, 0.03, 0.6527], ["O", "2i", 0.3854, 0.9438, 0.4254], ["Se", "2i", 0.1534, 0.3179, 0.6766], ["Se", "2i", 0.3623, 0.7952, 0.8786]], "relaxed_in": "r²SCAN+rVV10", "starting_structure": "a calculated one from the Open Quantum Materials Database"}, "values": {"refractive_index_at_long_wavelengths": 1.91, "electronic_permittivity": 3.67, "refractive_index_at_589_nm": 1.98, "refractive_index_at_589_nm_by_polarisation": {"at 33° from a": 1.84, "at 42° from c": 1.93, "at 36° from b": 2.17}, "birefringence_at_long_wavelengths": 0.274, "birefringence_at_589_nm": 0.33, "abbe_number": 18, "onset_of_direct_absorption_at_1_per_μm_eV": 3.57, "onset_above_band_gap_eV": 0.25, "onset_of_direct_absorption_at_10_per_μm_eV": 4.05, "direct_absorption_at_589_nm_per_μm": 0, "efficiency_of_an_ideal_solar_cell_0.5_μm_thick_by_direct_absorption_percent": 0.9}, "ground_state": {"method": "r²SCAN+rVV10", "program": "dft", "energy_above_hull_meV_per_atom": 1, "magnetic_order": "none"}, "notes_on_the_results": {"notes": ["Every transition is moved up by 0.63 eV, which makes the least direct gap 3.46 eV, as in HSE06. The band gap in HSE06 is 3.32 eV, and without phonons nothing is absorbed between the two.", "The transition across r²SCAN+rVV10's least direct gap, at Γ, is forbidden or nearly so: its Kane energy 2|p|²/m is under 0.01 eV. The first transition at that point whose mean Kane energy is 1 eV or more lies 0.08 eV higher.", "Some polarisation reaches 1 per μm at 3.53 eV, and at 3.84 eV all of them do, a spread of 0.31 eV. The first polarisation lies at 48° from b and the last at 16° from a, 87° apart.", "Up to 10 eV, the mean ε₂, smoothed by 0.1 eV, has peaks of 3.8 at 5.3 eV, 5.8 at 7.0 eV and 3.9 at 8.2 eV.", "The remaining notes are on the crystal's structure and ground state.", "The crystal's relaxation moved far from the starting structure."]}, "run_times": {"this_property": ["HSE06 single point with band energies (12 atoms, 36 k-points, bands at 7 k-points): 29 s on 32 vCPUs (Intel Xeon).", "r²SCAN+rVV10 single point with independent-particle optics (12 atoms, 48 k-points, 137 bands, k·p interpolation between the k-points): 41 s on 16 vCPUs (Intel Xeon).", "r²SCAN+rVV10 single point with independent-particle optics (12 atoms, 48 k-points, 1 k-point for the optics, 28 empty bands): 20 s on 16 vCPUs (Intel Xeon).", "Together these used 32 vCPU-minutes."]}}